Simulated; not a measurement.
{"formula": "La4InSbS9", "space_group": "P4_12_12", "property": "relaxed structure and ground state", "method": {"name": "r²SCAN+D4", "program": "dft", "in_general": "The crystal is relaxed with density functional theory in a plane-wave PAW code, using r²SCAN+D4, with spin. That is r²SCAN, a meta-GGA functional, with the D4 correction for dispersion forces. DFT starts from a learned potential's guess (PET-MAD or PET-OMat) where that lies near the starting structure, and from the starting structure too where the guess goes far. A few collinear magnetic orders are tried wherever a moment survives, and the relaxation keeps the starting symmetry unless such an order lowers it. All this is at 0 K, for perfectly ordered crystals, without zero-point energy, spin–orbit coupling or a Hubbard U. D4 adds an attraction between pairs of atoms, whose strength goes by their elements, their numbers of neighbours and their estimated charges, and a term for triples. For many elements the pairs' strength can change abruptly with the number of neighbours, which put steps of up to 40 meV per atom in the energies of their measured crystals as we scaled the cells. Such steps turned up with Be, Na, Mg, K, Ca, Cr, Mn, Fe, Co, Ni, Rb, Sr, Tc, Ru, Pd, In, Sn, Cs, Ba, Eu, Re, Os, Tl and Pb, though seldom with some of them. Smaller ones, of up to about 7 meV per atom, also turned up with some of the other elements, most often Mo and W."}, "notes": ["The dispersion term of r²SCAN+D4 can change abruptly with an atom's number of neighbours. As we scaled measured crystals' cells, this put steps of up to 8 meV per atom in the energies of some with In. We didn't check this crystal or its elements' references for such a step. One could make its cell and energy wrong."], "values": {"volume_Å3_per_atom": 25.06, "density_g_per_cm3": 4.77, "formation_energy_eV_per_atom": -1.904, "band_gap_eV": 2.63, "least_direct_gap_eV": 2.67, "magnetic_order": "none"}, "structure": {"cell": {"a": 10.304, "c": 28.327}, "sites": [["La", "8b", 0.0015, 0.2325, 0.1992], ["La", "8b", 0.0103, 0.3517, 0.052], ["La", "8b", 0.0565, 0.7285, 0.9077], ["La", "8b", 0.0601, 0.2755, 0.9111], ["In", "8b", 0.0125, 0.7968, 0.0469], ["Sb", "8b", 0.0076, 0.1363, 0.6936], ["S", "4a", 0.1817, 0.1817, 0], ["S", "4a", 0.8091, 0.8091, 0], ["S", "8b", 0.0027, 0.6052, 0.0985], ["S", "8b", 0.0018, 0.4964, 0.7175], ["S", "8b", 0.0055, 0.9842, 0.1031], ["S", "8b", 0.0097, 0.1748, 0.7875], ["S", "8b", 0.0186, 0.8133, 0.8001], ["S", "8b", 0.1749, 0.7018, 0.6262], ["S", "8b", 0.1881, 0.2991, 0.1274], ["S", "8b", 0.194, 0.7964, 0.5045]], "relaxed_in": "r²SCAN+D4", "starting_structure": "a measured one from the Crystallography Open Database", "before_relaxation": {"space_group": "P4_12_12", "cell": {"a": 10.273, "c": 28.312}, "sites": [["La", "8b", 0.003, 0.2319, 0.1991], ["La", "8b", 0.0104, 0.3518, 0.0524], ["La", "8b", 0.0558, 0.729, 0.9082], ["La", "8b", 0.0597, 0.2759, 0.9116], ["In", "8b", 0.0129, 0.7966, 0.0472], ["Sb", "8b", 0.0072, 0.1386, 0.6942], ["S", "4a", 0.1834, 0.1834, 0], ["S", "4a", 0.8107, 0.8107, 0], ["S", "8b", 0.002, 0.6059, 0.0987], ["S", "8b", 0.0032, 0.4964, 0.7182], ["S", "8b", 0.0053, 0.986, 0.1022], ["S", "8b", 0.0075, 0.1763, 0.7883], ["S", "8b", 0.017, 0.8143, 0.8001], ["S", "8b", 0.1757, 0.7026, 0.6264], ["S", "8b", 0.1895, 0.2988, 0.1275], ["S", "8b", 0.194, 0.7945, 0.5035]]}}, "measured": ["The calculation began from the structure of COD 4117406 (Zhao et al., Journal of the American Chemical Society, 2012, doi:10.1021/ja2109008)."], "notes_on_the_results": {"notes": ["Relaxed La₄InSbS₉: space group P4_12_12, 120 atoms in the primitive cell, 25.06 Å³ per atom, 4.77 g/cm³", "Neighbours: La1 has 8 S (6 at 2.84 to 2.94 and 2 at 3.50 to 3.60 Å) [1 more S at 3.74 Å]. La2 and La4 have 8 S (6 at 2.84 to 2.97 and 2 at 3.65 to 3.79 Å) [more S from 4.05 Å]. La3 has 8 S (7 at 2.85 to 3.19 and 1 at 3.75 Å). In has 4 S at 2.45 to 2.50 Å [InS₄ tetrahedron, angles 104 to 115°]. Sb has 4 S at 2.45 to 2.85 Å [SbS₄, all to one side, with angles of 79 to 163°]. S1 has 4 La (2 at 2.89 and 2 at 2.97 Å). S2 has 2 In at 2.49 Å (112° apart) and 4 La (2 at 3.60 and 2 at 3.75 Å). S3 has 1 In at 2.46 Å and 3 La (2 at 2.93 and 1 at 2.96 Å). S4, S8 and S9 have 4 La at 2.84 to 2.94 Å. S5 has 1 In at 2.50 Å, 1 Sb at 2.85 Å and 2 La at 2.92 and 2.97 Å. S6 has 2 Sb at 2.47 and 2.69 Å and 3 La (1 at 2.93, 1 at 3.65 and 1 at 3.69 Å). S7 has 1 Sb at 2.45 Å and 3 La (1 at 2.90, 1 at 2.94 and 1 at 3.19 Å). S10 has 1 In at 2.45 Å and 4 La (2 at 2.93 to 3.02 and 2 at 3.50 to 3.79 Å). The shortest La–Sb distance is 3.81 Å and Sb–Sb 3.82 Å.", "Formation energy: −1.904 eV per atom, from double hcp La (space group P6_3/mmc), fcc In (space group Fm-3m, not its usual form), rhombohedral Sb (space group R-3m) and orthorhombic S₈ (space group Fddd).", "Magnetism: no moments survive from a start with parallel spins.", "Band gap (r²SCAN+D4): 2.63 eV, indirect, from Γ to a point near k = (0.38, 0, 0). At their nearest, the two edges' k-points lie 0.23 Å⁻¹ apart. The least direct gap is 2.67 eV, at Γ. Here k is in the reciprocal axes of the conventional cell."]}, "run_times": {"this_calculation": ["The learned potential PET-MAD, first guess at the structure, which DFT may not use (120 atoms): 14 s on 4 vCPUs (Intel Xeon).", "r²SCAN+D4 single point, 2 runs (120 atoms): 85 s (16 k-points) and 7.1 min (9 k-points, spin-polarised) on 16 vCPUs.", "r²SCAN+D4 relaxation (120 atoms, 9 k-points, 7 steps): 3.6 min on 16 vCPUs (AMD EPYC).", "r²SCAN+D4 single point with band energies, 3 runs (120 atoms, 9 k-points): from 4.4 min (bands at 7 k-points) to 7.5 min (bands at 12 k-points) on 16 vCPUs, summing to 19 min.", "Together these used 8.2 vCPU-hours."]}}